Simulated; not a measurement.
{"formula": "V7S8", "space_group": "C2", "property": "plasma frequency and Fermi velocity", "method": {"name": "r²SCAN", "program": "The DFT code and BoltzTraP2 26.3.1", "known_error": "In our tests on 28 metals, its plasma frequencies missed the measured ones by 13% in the median and were mostly too high, most of all in the magnets Fe and FeSn, at 1.7 and 2.6 times the measured."}, "notes": ["BoltzTraP2 interpolated the bands from 328 irreducible k-points. The sums over the Fermi surface are at 300 K, without spin–orbit coupling. The plasma frequency is Drude's, unscreened. All electrons are taken to have one mean free path λ, which isn't calculated. Correlations that make electrons heavier are left out.", "These are the figures of the magnetic order that is given, and can change much with that order.", "The remaining notes are on the crystal's structure and ground state.", "A non-collinear magnetic order, of which none was calculated, may be lower.", "Without a U, r²SCAN can turn an insulating sulfide or selenide with moments into a metal, as r²SCAN did GaV₄S₈ in our tests, though most such metals had no gap in HSE06 either.", "r²SCAN can give a metal moments that are too large, or that the real one lacks, and can choose the wrong order.", "r²SCAN's large moments on V made several metals' volumes over 5% too large in our tests."], "caution": "The crystal's structure or ground state is in some doubt; see the notes after the results.", "structure": {"cell": {"a": 12.116, "b": 6.899, "c": 5.788, "beta": 90.14}, "sites": [["V", "2a", 0, 0, 0], ["V", "2a", 0, 0.4892, 0], ["V", "2b", 0, 0.9896, 0.5], ["V", "4c", 0.2464, 0.7619, 0.5017], ["V", "4c", 0.2498, 0.2622, 0.9974], ["S", "4c", 0.0829, 0.7454, 0.7588], ["S", "4c", 0.0841, 0.2491, 0.7467], ["S", "4c", 0.1648, 0.0123, 0.2518], ["S", "4c", 0.1646, 0.5093, 0.2461]], "relaxed_in": "r²SCAN", "starting_structure": "a calculated one from the Alexandria database"}, "values": {"plasma_frequency_eV": 0.66, "rms_fermi_velocity_1e5_m_per_s": 0.58, "resistivity_times_mean_free_path_1e-16_ohm_m2": 77.8, "lowest_plasma_frequency_eV": 0.51, "highest_plasma_frequency_eV": 0.72, "resistivity_times_mean_free_path_along_best_axis_1e-16_ohm_m2": 68.9, "resistivity_times_mean_free_path_along_worst_axis_1e-16_ohm_m2": 97.4}, "ground_state": {"method": "r²SCAN", "program": "dft", "energy_above_hull_meV_per_atom": 23, "magnetic_order": "antiferromagnetic", "kind_of_order_is_decided_in_this_method": false}, "notes_on_the_results": {"notes": ["The plasma frequency is 0.72 eV along c, 0.71 along b and 0.51 along a, with a root mean square of 0.66. On their own k-mesh, these sums have 0.80 states per eV and atom at the Fermi level.", "The resistivity times λ is 68.9 × 10⁻¹⁶ Ω m² at 14° from the normal to the ab plane, 72.5 along b and 97.4 at 14° from a, with a harmonic mean of 77.8.", "The remaining notes are on the crystal's structure and ground state.", "The crystal's relaxation began in space group P-3m1 with 15 atoms in the primitive cell, and didn't keep that symmetry.", "Another structure of this formula, one from the Materials Project in space group C2/m, lies 9 meV per atom below the crystal.", "The magnetic order is undecided, since the lowest states are too close to rank with confidence.", "The ground state's Fermi level lies about 0.3 eV below a gap of about 0.8 eV, with 4 holes between them for every 30 atoms."]}, "run_times": {"this_property": ["r²SCAN single point with band energies, 5 runs (30 atoms, 216 k-points, spin-polarised): from 3.6 min (bands at 48 k-points) to 12 min (bands at 320 k-points) on 16 vCPUs (Intel Xeon), summing to 45 min.", "BoltzTraP2, band interpolation and Boltzmann transport, 3 runs (30 atoms, 28 bands): from 3 s (48 irreducible k-points) to 4 s (328 irreducible k-points) on 4 vCPUs (AMD EPYC), summing to 11 s.", "Together these used 12 vCPU-hours."]}}